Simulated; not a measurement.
{"material": "amorphous B₇₈H₁₂Si₁₀ at 2.146 g/cm³", "family": "covalent amorphous films", "design": {"base": "B", "second": "Si", "second_percent": 10, "third": "H", "third_percent": 12, "fourth": null, "fourth_percent": 0, "packing": 93}, "nominal_atomic_percent": {"B": 78.0, "H": 12.0, "Si": 10.0}, "method": "One cell of this glass, which learned potentials quenched from the melt and DFT then relaxed. One cell's values scatter about the glass's. Springs hindered gas molecules from forming while it was hot, and where there is Si they also hinder any O from bonding to C or H. The density is an input. So fast a quench leaves far more dangling bonds than a real film has, and the composition may really crystallise or unmix. VASP then calculated the cells in r²SCAN+rVV10 at one k-point, without spin. A cell counts as relaxed if no force is over 0.15 eV/Å. A learned potential proposes how the ions follow a strain or a field, and directions in which it slides are pinned. That can leave one cell's modulus a fifth too high. The moduli are Voigt's averages, an upper bound. Neighbours are counted within 0.4 Å of the sum of their covalent radii but not across four-membered rings, and their means are over the atoms other than hydrogen. The mean bond length averages each kind of bond's median, and leaves out bonds to hydrogen. The formation energy is from the elements' crystals and molecules, whose runs had their own cutoff and k-meshes, with no correction. The electrons' responses are plain r²SCAN's. The spectrum is of independent electrons on a finer mesh, with the empty bands raised by HSE06's shift. The index is at 633 nm, from ε∞ in a finite field, with that spectrum's dispersion. A defect's absorption can pull a cell's index below √ε∞.", "check_against_measurements": {"summary": "Against measurements on deposited films, at their measured densities, this method's mean error, and its root-mean-square error in a change, were: Young's modulus 15% high and 31% (9 cases, and 4 with no value); index 31% high and 76% (10 cases, and 7 with no value); dielectric constant κ 4% low and 23% (13 cases, and 1 with no value). Over amorphous materials of all sorts, they were 1% high and 2% for 50 bond lengths, and 1% high and 13% for 53 coordination numbers. The index did no better than predicting no change. No formation energy or thermal conductivity was compared.", "properties": {"Young's modulus": {"bar": "missed, with an error in a change of 31%, against a bar of 22% and 143% for predicting no change", "least_change_taken_as_resolved": "37%"}, "dielectric constant κ": {"bar": "missed, with an error in a change of 23%, against a bar of 15% and 40% for predicting no change", "least_change_taken_as_resolved": "27%"}, "mean bond length": {"bar": "missed, with an error in a change of 2.7% among films, against a bar of 2% and 22% for predicting no change", "least_change_taken_as_resolved": "4%"}, "mean coordination number": {"bar": "missed, with an error in a change of 13% (15% among films), against a bar of 10% and 69% for predicting no change", "least_change_taken_as_resolved": "17%"}}, "failed": {"refractive index": "an error in a change of 76%, against a bar of 3.5% and 18% for predicting no change"}}, "atoms_in_the_cell": {"B": 85, "H": 13, "Si": 11}, "density_g_per_cm3": 2.146, "youngs_modulus_gpa": 214.94, "mean_coordination": 5.698, "mean_bond_length_angstrom": 1.835, "formation_energy_ev_per_atom": 0.193, "pressure_gpa": -2.332, "bulk_modulus_gpa": 117.155, "shear_modulus_gpa": 89.991, "failures": [], "structure_from_the_learned_potential": {"cubic_cell_side_angstrom": 9.865, "positions_angstrom": {"B": [[8.021, 9.436, 0.538], [7.727, 1.821, 2.589], [9.309, 6.3, 0.021], [5.198, 0.263, 7.81], [4.805, 1.283, 3.281], [0.269, 5.261, 1.149], [3.473, 2.649, 6.59], [4.601, 6.155, 3.785], [6.472, 0.618, 5.474], [8.646, 6.261, 1.815], [5.84, 1.902, 8.358], [5.421, 3.027, 1.629], [4.863, 0.681, 9.455], [4.223, 6.128, 8.085], [2.156, 3.893, 6.534], [4.873, 3.287, 5.728], [0.6, 3.495, 5.778], [8.558, 1.016, 9.517], [7.764, 8.639, 3.279], [6.59, 8.888, 7.806], [6.705, 0.669, 7.144], [9.57, 3.601, 1.094], [2.531, 9.101, 5.267], [0.874, 9.466, 5.234], [6.686, 6.033, 1.413], [6.143, 9.577, 0.677], [8.17, 9.52, 8.497], [3.975, 4.567, 8.833], [5.223, 8.703, 1.828], [5.563, 4.999, 8.269], [6.215, 2.411, 3.308], [6.063, 8.201, 3.186], [4.849, 0.452, 4.812], [5.567, 2.054, 4.776], [2.896, 6.73, 3.615], [3.066, 7.401, 5.208], [9.586, 4.554, 9.506], [5.904, 4.384, 6.583], [5.98, 8.943, 4.771], [3.81, 6.144, 2.254], [3.941, 7.55, 1.248], [7.522, 5.02, 2.614], [8.064, 3.43, 1.985], [2.678, 5.273, 7.719], [3.817, 6.425, 6.407], [6.621, 4.301, 1.278], [4.691, 9.336, 3.38], [2.936, 3.439, 8.048], [0.395, 0.267, 2.478], [0.566, 0.956, 4.069], [9.275, 0.526, 5.274], [0.853, 5.198, 5.859], [7.93, 3.805, 0.055], [8.654, 0.567, 3.342], [3.117, 8.589, 3.685], [1.478, 9.328, 3.684], [7.575, 6.714, 0.057], [8.957, 9.058, 1.99], [5.401, 8.932, 9.054], [1.532, 6.373, 4.68], [5.886, 1.816, 0.341], [7.392, 1.135, 0.95], [7.908, 9.468, 4.787], [7.377, 2.315, 9.432], [2.406, 3.307, 3.757], [5.405, 5.996, 6.766], [6.687, 5.19, 9.614], [2.422, 7.697, 2.284], [6.105, 1.483, 2.036], [2.682, 5.334, 5.816], [5.429, 6.891, 2.23], [1.145, 2.51, 4.505], [0.417, 7.777, 4.346], [9.055, 7.529, 2.879], [7.856, 1.531, 8.021], [7.075, 8.336, 9.42], [8.469, 7.711, 4.585], [0.735, 8.284, 2.492], [4.646, 5.151, 5.278], [9.204, 4.63, 2.481], [3.301, 3.782, 5.153], [3.516, 9.057, 1.971], [9.351, 8.653, 5.718], [4.918, 3.264, 7.693], [8.214, 5.415, 8.887]], "H": [[0.161, 5.796, 6.613], [8.203, 5.486, 7.7], [0.397, 4.097, 8.655], [9.575, 3.455, 6.671], [1.763, 5.83, 8.222], [7.046, 4.209, 6.356], [9.786, 1.28, 9.614], [7.098, 5.142, 3.719], [7.802, 6.803, 5.089], [0.148, 7.195, 9.446], [2.306, 2.771, 8.807], [1.401, 5.56, 1.373], [7.825, 2.83, 5.356]], "Si": [[6.264, 7.677, 6.29], [8.663, 2.093, 6.297], [2.215, 9.261, 8.333], [3.52, 0.598, 6.641], [0.76, 4.572, 3.842], [0.826, 1.784, 1.193], [4.14, 4.503, 1.052], [9.823, 8.738, 7.659], [2.98, 0.603, 0.558], [3.863, 7.707, 9.159], [3.411, 2.417, 2.324]]}}, "structure_relaxed_by_dft": {"cubic_cell_side_angstrom": 9.865, "positions_angstrom": {"B": [[8.029, 9.464, 0.591], [7.715, 1.849, 2.611], [9.31, 6.301, 9.809], [5.2, 0.312, 7.807], [4.806, 1.236, 3.287], [0.304, 5.295, 1.06], [3.373, 2.622, 6.589], [4.58, 6.138, 3.806], [6.442, 0.593, 5.481], [8.649, 6.277, 1.766], [5.736, 1.956, 8.428], [5.44, 3.037, 1.641], [4.856, 0.701, 9.488], [4.211, 6.165, 8.081], [2.078, 3.862, 6.516], [4.835, 3.291, 5.71], [0.505, 3.543, 5.81], [8.543, 1.037, 9.518], [7.769, 8.584, 3.299], [6.616, 8.923, 7.85], [6.648, 0.807, 7.128], [9.598, 3.623, 1.005], [2.593, 9.138, 5.236], [0.888, 9.397, 5.267], [6.713, 6.035, 1.397], [6.157, 9.595, 0.71], [8.248, 9.453, 8.61], [3.931, 4.598, 8.829], [5.233, 8.694, 1.83], [5.54, 5.054, 8.263], [6.149, 2.4, 3.265], [6.083, 8.183, 3.209], [4.862, 0.436, 4.798], [5.519, 2.026, 4.774], [2.897, 6.703, 3.612], [3.126, 7.399, 5.178], [9.602, 4.584, 9.417], [5.854, 4.366, 6.587], [6.001, 8.951, 4.791], [3.823, 6.117, 2.252], [3.969, 7.538, 1.264], [7.55, 4.981, 2.549], [8.104, 3.408, 1.907], [2.68, 5.322, 7.703], [3.766, 6.368, 6.386], [6.633, 4.299, 1.212], [4.729, 9.289, 3.39], [2.942, 3.447, 8.06], [0.416, 0.302, 2.519], [0.631, 0.949, 4.132], [9.281, 0.503, 5.277], [0.823, 5.234, 5.88], [7.938, 3.817, 9.823], [8.679, 0.596, 3.396], [3.127, 8.55, 3.707], [1.504, 9.322, 3.713], [7.591, 6.728, 0.033], [8.967, 9.086, 2.032], [5.397, 8.979, 9.057], [1.514, 6.292, 4.645], [5.874, 1.89, 0.33], [7.417, 1.18, 0.955], [7.919, 9.435, 4.807], [7.359, 2.306, 9.408], [2.43, 3.295, 3.72], [5.385, 6.023, 6.775], [6.686, 5.209, 9.575], [2.439, 7.679, 2.267], [6.105, 1.418, 2.022], [2.626, 5.303, 5.835], [5.454, 6.867, 2.224], [1.177, 2.586, 4.628], [0.408, 7.717, 4.376], [9.066, 7.525, 2.861], [7.921, 1.447, 7.987], [7.124, 8.351, 9.439], [8.469, 7.693, 4.603], [0.766, 8.277, 2.511], [4.638, 5.124, 5.296], [9.241, 4.631, 2.399], [3.247, 3.708, 5.174], [3.55, 9.044, 2.027], [9.381, 8.576, 5.773], [4.845, 3.296, 7.729], [8.203, 5.419, 8.823]], "H": [[0.128, 5.84, 6.627], [8.195, 5.564, 7.637], [0.457, 4.182, 8.567], [9.51, 3.467, 6.695], [1.756, 5.872, 8.197], [7.009, 4.171, 6.406], [9.774, 1.315, 9.599], [7.119, 5.03, 3.665], [7.787, 6.781, 5.091], [0.122, 7.209, 9.194], [2.34, 2.777, 8.851], [1.455, 5.536, 1.269], [7.818, 2.809, 5.415]], "Si": [[6.301, 7.695, 6.324], [8.681, 2.047, 6.316], [2.201, 9.292, 8.442], [3.433, 0.576, 6.711], [0.657, 4.52, 3.889], [0.82, 1.788, 1.155], [4.199, 4.53, 1.017], [9.844, 8.579, 7.791], [2.998, 0.601, 0.631], [3.887, 7.736, 9.177], [3.467, 2.441, 2.286]]}}, "run_times": ["melt and quenches on learned NEPs in LAMMPS, and an anneal on PET-MAD-S 1.6, 6 runs (109 atoms): 6,621 to 6,951 s each on 4 vCPUs (AMD EPYC).", "r²SCAN+rVV10 relaxation in VASP, 6 runs (109 atoms): 477 to 826 s each on 16 vCPUs (AMD EPYC, Intel Xeon).", "r²SCAN response to a field in VASP, 4 runs (109 atoms): 401 to 5,090 s each on 16 vCPUs (AMD EPYC, Intel Xeon).", "r²SCAN+rVV10 force constants in VASP, 3 runs (109 atoms): 372 to 527 s each on 16 vCPUs (AMD EPYC, Intel Xeon).", "r²SCAN+rVV10 elastic constants in VASP, 6 runs (109 atoms): 557 to 1,533 s each on 16 vCPUs (AMD EPYC, Intel Xeon).", "HSE06 levels in VASP, 4 runs (109 atoms): 35 to 57 s each on 16 vCPUs (AMD EPYC, Intel Xeon).", "r²SCAN optical spectrum in VASP, 4 runs (109 atoms): 175 to 310 s each on 16 vCPUs (AMD EPYC, Intel Xeon).", "a step, with no result: 2,095 s on 16 vCPUs (Intel Xeon).", "r²SCAN+rVV10 force constants in VASP, with no result: 235 s on 16 vCPUs (Intel Xeon)."]}